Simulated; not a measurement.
{"material": "amorphous SiO₂/largely crystalline HfO₂ with an oxide layer of 75% Sr and 25% Ga", "family": "dipole layers between amorphous silica and largely crystalline hafnia", "design": {"dopant": "Sr", "codopant": "Ga", "share": 25}, "added_cations_1e14_per_cm2": {"Ga": 1.81, "Sr": 5.44}, "method": "Learned potentials made this structure. NEP89 quenched the two films, and PET-MAD relaxed them, and then, with every mass set to 25 u, melted the middle of the stack at 5000 K, held it at 3200 K for 4.5 ps, cooled it to 1400 K in 9 ps and then to 100 K, and relaxed it. r²SCAN at 500 eV (PAW, Γ point, dipole correction) then relaxed it for up to 12 steps, towards 0.12 eV/Å. Atoms tagged 0 stayed where the potentials put them, and those tagged 2 moved as one body. The undoped stacks' and crystalline oxides' values were calculated beforehand in the DFT code, with the same PAW files. A threshold shift is the vacuum step of a blank, which is the same stack with a layer of HfO₂, less this stack's.", "check_against_measurements": "This method missed its check: for six elements, differences between mean shifts were 0.32 V off, where 0.25 was allowed and predicting no change gives 0.44. That supports a large change's direction, and not its size. The other quantities are unchecked. No measured shift was compared for Ga. Measured with Sr alone, in other stacks: the most negative of five caps of unknown dose (Kirsch et al., Applied Physics Letters, 2008), whose shifts were 0.25 to 0.6 V in size (Sivasubramani et al., VLSI Symposium 2007).", "limits": "There is no silicon channel, gate metal or fixed charge, and the layer was put at the interface by hand. The potentials have no explicit long-range electrostatics. PET-MAD's energies favour large dipoles more than r²SCAN's do, so it probably exaggerates differences between layers. The slab's free faces can set its gap. The melt's height is fixed by an assumed volume for each oxide, which the added thickness mostly repeats.", "note": "This is one small glass. Its step scatters from glass to glass by 0.6 to 1.2 V, depending on the layer, so only the mean of many is a prediction. A state's shares are as the DFT code divides it among the atoms, and another division would give other shares.", "zero_of_the_shifts": "The blank only adds HfO₂ to HfO₂, which should shift nothing, yet its vacuum step lies 0.26 ± 0.05 V from that of the stack with no layer, for an unknown cause. So the zero of these shifts is unsure by about that much, and those from the blank were mostly more negative than the measured ones.", "threshold_shift_of_all_cells_V": {"mean": -0.777, "standard_error": 0.074, "cells": 128, "mean_from_the_stack_with_no_layer": -0.512}, "r2SCAN": {"vacuum_step_hafnia_less_silica_eV": 0.224, "slab_gap_eV": 3.479, "highest_filled_state_shares": {"Si": 0.0, "O": 0.95, "Hf": 0.05, "Ga": 0.0, "Sr": 0.0}, "lowest_empty_state_shares": {"Si": 0.09, "O": 0.62, "Hf": 0.04, "Ga": 0.19, "Sr": 0.06}, "threshold_shift_V": -1.768, "largest_force_left_eV_per_angstrom": 0.103, "dopants": {"Ga": {"effective_coordination_number": 3.91, "oxygen_bond_angstrom": 1.854, "share_of_its_oxygens_on_Si": 0.5, "share_of_its_oxygens_on_Hf": 0.62}, "Sr": {"effective_coordination_number": 5.06, "oxygen_bond_angstrom": 2.536, "share_of_its_oxygens_on_Si": 0.27, "share_of_its_oxygens_on_Hf": 0.73}}, "Si_O_Si_bridges": 43, "oxygens_on_one_Si": 10, "O_O_bonds": 0}, "structure_from_the_learned_potentials": {"cell_angstrom": [10.5, 10.5, 29.0], "elements": "Si O Si Si Si O O O O Si O O Si O O O O O Si O O Si O O Si Si O Si O Si O O O O Si O O Si O Si O O O Si Si O Si Si Si O Si O O O Si O O O O O O O O Si O O O O O Si O O Hf O Hf O O O O O O Hf O O O Hf Hf O Hf O O Hf Hf Hf O O Hf O Hf O O Hf Hf Hf O Hf O O O Hf O O Hf Hf Hf O O O O O O Hf O O Hf O O O O O O O O O O Hf O O Hf Hf O O O O Ga O O Sr Sr O O Ga O Sr O O Sr Sr O O Sr", "tags": "00001001110001000001110011011001110110111000011011000011100110111100100022121212221221212222211121112112212222112212212112211122222111111211111111111111111111111", "positions_angstrom": [[8.664, 9.329, 6.358], [10.185, 8.838, 6.297], [7.684, 6.596, 6.211], [7.259, 2.282, 8.637], [8.853, 8.792, 11.333], [2.057, 10.131, 6.279], [5.978, 1.662, 7.843], [2.724, 5.386, 11.174], [4.508, 6.932, 12.375], [2.796, 2.403, 9.203], [9.453, 3.037, 5.364], [3.985, 9.291, 7.754], [4.941, 5.082, 6.384], [10.146, 9.426, 10.471], [10.035, 4.465, 7.613], [1.264, 8.725, 8.342], [8.048, 9.364, 7.878], [1.68, 3.224, 8.41], [7.469, 8.053, 8.677], [3.44, 9.202, 12.783], [3.704, 7.322, 9.786], [3.576, 9.988, 11.378], [6.226, 5.941, 5.868], [8.746, 0.332, 5.747], [5.306, 4.339, 9.259], [4.071, 6.264, 10.993], [8.416, 2.32, 7.521], [1.858, 3.37, 14.697], [4.188, 3.162, 9.473], [5.539, 1.998, 6.297], [4.389, 0.881, 6.027], [0.453, 5.576, 12.506], [1.091, 7.365, 10.648], [7.688, 1.55, 9.991], [3.386, 0.126, 7.068], [2.04, 2.258, 10.687], [0.42, 4.892, 10.037], [2.026, 5.938, 6.231], [8.316, 10.038, 12.178], [4.153, 7.937, 13.6], [6.792, 3.794, 9.057], [6.88, 1.986, 5.374], [7.811, 8.13, 5.609], [4.512, 8.522, 9.055], [0.859, 4.606, 8.527], [2.683, 3.204, 13.228], [2.61, 1.954, 12.192], [1.22, 8.806, 6.721], [1.179, 5.83, 11.112], [5.265, 5.275, 10.57], [9.922, 4.499, 5.984], [8.8, 5.603, 5.589], [1.813, 5.718, 7.832], [5.887, 7.891, 8.536], [9.925, 6.498, 13.374], [3.982, 1.063, 11.823], [5.211, 5.464, 15.306], [4.932, 5.23, 7.987], [3.539, 5.602, 5.766], [2.198, 9.811, 10.537], [1.674, 0.863, 12.897], [0.9, 5.006, 5.468], [4.754, 9.568, 10.338], [1.066, 8.806, 9.942], [7.889, 8.118, 10.22], [9.183, 7.588, 12.379], [4.967, 3.49, 6.073], [1.839, 7.519, 5.978], [1.893, 7.02, 17.202], [8.409, 1.913, 5.95], [7.998, 6.759, 7.825], [3.024, 1.074, 8.312], [6.192, 5.244, 22.11], [7.304, 3.494, 21.82], [6.958, 10.462, 19.374], [10.026, 10.491, 21.622], [5.949, 5.243, 20.02], [7.635, 1.744, 23.634], [0.228, 3.18, 14.611], [4.826, 1.741, 23.586], [10.024, 3.486, 21.618], [3.528, 10.491, 23.209], [8.472, 2.645, 12.803], [2.056, 10.49, 21.817], [7.306, 10.496, 21.82], [6.463, 4.811, 16.616], [0.941, 1.741, 22.099], [7.345, 6.132, 17.735], [0.942, 8.741, 22.102], [2.384, 8.742, 23.632], [2.383, 1.744, 23.625], [8.78, 3.491, 23.207], [0.942, 5.24, 22.1], [1.285, 8.369, 15.768], [7.636, 3.466, 15.598], [10.275, 3.029, 17.52], [6.193, 8.745, 22.108], [5.97, 8.699, 19.862], [1.248, 7.036, 19.197], [4.462, 5.059, 17.928], [4.776, 10.494, 21.626], [5.032, 6.968, 19.236], [3.609, 6.075, 16.293], [8.78, 10.493, 23.209], [7.637, 5.242, 23.636], [10.216, 0.095, 19.346], [10.078, 1.742, 23.578], [4.827, 5.242, 23.585], [2.055, 6.991, 21.818], [6.19, 1.744, 22.109], [0.641, 10.174, 15.034], [9.883, 6.536, 18.597], [3.529, 6.99, 23.21], [3.526, 3.491, 23.209], [7.214, 1.573, 16.599], [10.023, 6.99, 21.618], [4.826, 8.741, 23.582], [6.386, 3.137, 17.767], [2.383, 5.241, 23.631], [5.833, 0.221, 17.763], [10.016, 8.434, 16.681], [8.782, 6.991, 23.21], [7.636, 8.747, 23.636], [8.583, 9.156, 19.317], [5.193, 3.354, 19.425], [3.229, 9.728, 15.72], [4.775, 6.991, 21.625], [10.078, 5.239, 23.575], [4.775, 3.491, 21.626], [2.055, 3.493, 21.814], [10.078, 8.736, 23.578], [3.065, 7.324, 14.656], [8.446, 1.011, 18.416], [7.292, 8.762, 16.51], [0.812, 1.596, 20.035], [5.414, 9.362, 16.136], [0.892, 8.944, 19.904], [7.304, 6.995, 21.825], [0.131, 1.549, 16.342], [8.56, 7.797, 17.83], [6.318, 1.768, 20.06], [6.168, 0.63, 15.196], [2.384, 4.589, 15.578], [0.848, 0.278, 17.726], [8.901, 3.681, 14.194], [3.232, 7.558, 19.456], [8.894, 5.532, 14.113], [3.185, 10.342, 19.488], [8.718, 9.352, 14.642], [0.277, 7.447, 14.346], [1.149, 5.228, 19.98], [2.299, 0.337, 14.61], [8.867, 1.03, 15.666], [9.797, 1.522, 11.222], [5.478, 8.488, 14.297], [4.759, 7.684, 17.224], [9.117, 4.362, 19.336], [6.616, 1.291, 12.332], [2.168, 1.975, 15.553], [3.716, 2.204, 19.11], [1.827, 3.386, 18.649]]}, "structure_after_r2SCAN": {"cell_angstrom": [10.5, 10.5, 29.0], "elements": "Si O Si Si Si O O O O Si O O Si O O O O O Si O O Si O O Si Si O Si O Si O O O O Si O O Si O Si O O O Si Si O Si Si Si O Si O O O Si O O O O O O O O Si O O O O O Si O O Hf O Hf O O O O O O Hf O O O Hf Hf O Hf O O Hf Hf Hf O O Hf O Hf O O Hf Hf Hf O Hf O O O Hf O O Hf Hf Hf O O O O O O Hf O O Hf O O O O O O O O O O Hf O O Hf Hf O O O O Ga O O Sr Sr O O Ga O Sr O O Sr Sr O O Sr", "tags": "00001001110001000001110011011001110110111000011011000011100110111100100022121212221221212222211121112112212222112212212112211122222111111211111111111111111111111", "positions_angstrom": [[8.664, 9.329, 6.358], [10.185, 8.838, 6.297], [7.684, 6.596, 6.211], [7.259, 2.282, 8.637], [8.868, 8.766, 11.307], [2.057, 10.131, 6.279], [5.978, 1.662, 7.843], [2.725, 5.333, 11.068], [4.44, 6.929, 12.305], [2.808, 2.409, 9.192], [9.453, 3.037, 5.364], [3.985, 9.291, 7.754], [4.941, 5.082, 6.384], [10.145, 9.397, 10.428], [10.035, 4.465, 7.613], [1.264, 8.725, 8.342], [8.048, 9.364, 7.878], [1.68, 3.224, 8.41], [7.469, 8.053, 8.677], [3.439, 9.23, 12.743], [3.689, 7.308, 9.728], [3.579, 10.011, 11.346], [6.226, 5.941, 5.868], [8.746, 0.332, 5.747], [5.324, 4.335, 9.25], [4.054, 6.246, 10.931], [8.416, 2.32, 7.521], [1.837, 3.358, 14.602], [4.205, 3.159, 9.448], [5.539, 1.998, 6.297], [4.389, 0.881, 6.027], [0.521, 5.569, 12.514], [1.14, 7.367, 10.66], [7.68, 1.523, 9.964], [3.386, 0.126, 7.068], [2.045, 2.248, 10.649], [0.388, 4.923, 10.019], [2.026, 5.938, 6.231], [8.336, 10.008, 12.151], [4.125, 7.934, 13.531], [6.808, 3.8, 9.029], [6.88, 1.986, 5.374], [7.811, 8.13, 5.609], [4.512, 8.522, 9.055], [0.859, 4.606, 8.527], [2.684, 3.224, 13.15], [2.624, 1.958, 12.146], [1.22, 8.806, 6.721], [1.193, 5.822, 11.097], [5.282, 5.285, 10.544], [9.922, 4.499, 5.984], [8.8, 5.603, 5.589], [1.813, 5.718, 7.832], [5.887, 7.891, 8.536], [9.934, 6.465, 13.342], [4.0, 1.081, 11.769], [5.158, 5.427, 15.137], [4.932, 5.23, 7.987], [3.539, 5.602, 5.766], [2.205, 9.824, 10.501], [1.703, 0.856, 12.836], [0.9, 5.006, 5.468], [4.759, 9.559, 10.324], [1.081, 8.797, 9.943], [7.883, 8.097, 10.213], [9.236, 7.551, 12.313], [4.967, 3.49, 6.073], [1.839, 7.519, 5.978], [1.866, 6.959, 17.078], [8.409, 1.913, 5.95], [7.998, 6.759, 7.825], [3.024, 1.074, 8.312], [6.16, 5.155, 21.917], [7.272, 3.405, 21.626], [6.946, 10.378, 19.22], [9.993, 10.403, 21.429], [5.966, 5.154, 19.828], [7.603, 1.656, 23.44], [0.216, 3.142, 14.477], [4.794, 1.653, 23.392], [9.992, 3.398, 21.425], [3.496, 10.402, 23.016], [8.468, 2.633, 12.687], [2.024, 10.402, 21.624], [7.274, 10.407, 21.627], [6.412, 4.753, 16.444], [0.909, 1.652, 21.906], [7.319, 6.07, 17.529], [0.91, 8.652, 21.908], [2.352, 8.653, 23.438], [2.351, 1.655, 23.432], [8.748, 3.402, 23.014], [0.91, 5.151, 21.907], [1.275, 8.372, 15.727], [7.574, 3.402, 15.418], [10.179, 2.969, 17.348], [6.161, 8.657, 21.915], [5.955, 8.611, 19.663], [1.226, 6.944, 19.056], [4.478, 5.004, 17.744], [4.744, 10.405, 21.432], [5.019, 6.881, 19.089], [3.587, 6.038, 16.166], [8.748, 10.405, 23.015], [7.605, 5.154, 23.443], [10.21, -0.008, 19.15], [10.046, 1.653, 23.385], [4.795, 5.154, 23.391], [2.022, 6.902, 21.625], [6.158, 1.656, 21.916], [0.648, 10.134, 14.894], [9.86, 6.439, 18.414], [3.497, 6.902, 23.017], [3.494, 3.402, 23.016], [7.215, 1.519, 16.459], [9.991, 6.901, 21.425], [4.794, 8.652, 23.388], [6.392, 3.076, 17.607], [2.351, 5.152, 23.437], [5.811, 0.166, 17.61], [10.025, 8.488, 16.674], [8.75, 6.903, 23.016], [7.604, 8.659, 23.442], [8.563, 9.07, 19.211], [5.178, 3.273, 19.25], [3.246, 9.716, 15.66], [4.743, 6.903, 21.432], [10.046, 5.151, 23.382], [4.743, 3.403, 21.433], [2.023, 3.404, 21.62], [10.046, 8.648, 23.384], [3.02, 7.329, 14.558], [8.423, 0.89, 18.212], [7.296, 8.707, 16.39], [0.786, 1.495, 19.843], [5.412, 9.308, 16.038], [0.881, 8.866, 19.706], [7.272, 6.906, 21.632], [0.104, 1.516, 16.176], [8.546, 7.728, 17.724], [6.289, 1.685, 19.868], [6.164, 0.588, 15.036], [2.33, 4.576, 15.488], [0.876, 0.254, 17.543], [8.884, 3.648, 14.086], [3.209, 7.436, 19.275], [8.869, 5.492, 14.011], [3.165, 10.308, 19.284], [8.746, 9.282, 14.565], [0.208, 7.417, 14.36], [1.125, 5.13, 19.796], [2.312, 0.309, 14.54], [8.852, 1.008, 15.462], [9.776, 1.482, 11.179], [5.477, 8.449, 14.189], [4.743, 7.64, 17.082], [9.026, 4.3, 19.179], [6.615, 1.228, 12.487], [2.164, 1.965, 15.45], [3.692, 2.157, 18.889], [1.759, 3.286, 18.486]]}, "run_times": ["melt and quench of 2 cells with the learned potential PET-MAD, 64 runs (161 atoms): 2,079 to 7,228 s each on 4 vCPUs (AMD EPYC, Intel Xeon).", "r²SCAN relaxation, 128 runs (161 atoms): 100 to 903 s each on 16 vCPUs (AMD EPYC, Intel Xeon).", "HSE06 single point, 4 runs (161 atoms): 386 to 603 s each on 16 vCPUs (AMD EPYC)."]}